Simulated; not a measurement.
{"material": "amorphous SiO₂/largely crystalline HfO₂ with an oxide layer of 50% Li and 50% Ta", "family": "dipole layers between amorphous silica and largely crystalline hafnia", "design": {"dopant": "Li", "codopant": "Ta", "share": 50}, "added_cations_1e14_per_cm2": {"Li": 3.63, "Ta": 3.63}, "method": "Learned potentials made this structure. NEP89 quenched the two films, and PET-MAD relaxed them, and then, with every mass set to 25 u, melted the middle of the stack at 5000 K, held it at 3200 K for 4.5 ps, cooled it to 1400 K in 9 ps and then to 100 K, and relaxed it. r²SCAN at 500 eV (PAW, Γ point, dipole correction) then relaxed it for up to 12 steps, towards 0.12 eV/Å. Atoms tagged 0 stayed where the potentials put them, and those tagged 2 moved as one body. The undoped stacks' and crystalline oxides' values were calculated beforehand in the DFT code, with the same PAW files. A threshold shift is the vacuum step of a blank, which is the same stack with a layer of HfO₂, less this stack's.", "check_against_measurements": "This method missed its check: for six elements, differences between mean shifts were 0.32 V off, where 0.25 was allowed and predicting no change gives 0.44. That supports a large change's direction, and not its size. The other quantities are unchecked. No measured shift was compared for Li.", "limits": "There is no silicon channel, gate metal or fixed charge, and the layer was put at the interface by hand. The potentials have no explicit long-range electrostatics. PET-MAD's energies favour large dipoles more than r²SCAN's do, so it probably exaggerates differences between layers. The slab's free faces can set its gap. The melt's height is fixed by an assumed volume for each oxide, which the added thickness mostly repeats.", "note": "This is one small glass. Its step scatters from glass to glass by 0.6 to 1.2 V, depending on the layer, so only the mean of many is a prediction. A state's shares are as the DFT code divides it among the atoms, and another division would give other shares.", "zero_of_the_shifts": "The blank only adds HfO₂ to HfO₂, which should shift nothing, yet its vacuum step lies 0.26 ± 0.05 V from that of the stack with no layer, for an unknown cause. So the zero of these shifts is unsure by about that much, and those from the blank were mostly more negative than the measured ones.", "threshold_shift_of_all_cells_V": {"mean": -0.584, "standard_error": 0.069, "cells": 128, "mean_from_the_stack_with_no_layer": -0.319}, "r2SCAN": {"vacuum_step_hafnia_less_silica_eV": -0.66, "slab_gap_eV": 3.637, "highest_filled_state_shares": {"O": 0.93, "Si": 0.07, "Hf": 0.0, "Li": 0.0, "Ta": 0.0}, "lowest_empty_state_shares": {"O": 0.35, "Si": 0.01, "Hf": 0.01, "Li": 0.0, "Ta": 0.62}, "threshold_shift_V": -1.194, "largest_force_left_eV_per_angstrom": 0.587, "dopants": {"Li": {"effective_coordination_number": 3.87, "oxygen_bond_angstrom": 1.999, "share_of_its_oxygens_on_Si": 0.38, "share_of_its_oxygens_on_Hf": 0.69}, "Ta": {"effective_coordination_number": 4.76, "oxygen_bond_angstrom": 1.927, "share_of_its_oxygens_on_Si": 0.47, "share_of_its_oxygens_on_Hf": 0.41}}, "Si_O_Si_bridges": 42, "oxygens_on_one_Si": 11, "O_O_bonds": 0}, "structure_from_the_learned_potentials": {"cell_angstrom": [10.5, 10.5, 29.0], "elements": "O O O O O O O O O O Si O O Si O Si O Si Si Si O O Si O Si Si O O O O O O O O O Si Si Si Si O O O O Si Si Si Si O O O O O O Si O Si Si Si O Si Si O O O Si O O O O O O O Hf O O Hf O O O Hf Hf O Hf O Hf Hf Hf Hf O Hf O O Hf O O O Hf Hf Hf O O O O O O O O O O O O Hf Hf O Hf Hf O O O Hf O O Hf O O O O O Hf O O O O O O Hf O O Hf O O O O Hf O O Li O O O O Li O Li O Li O Ta Ta O Ta O Ta O", "tags": "00000010100110011001011100111000000101111111001101010010101110101011111111121122221111221121212211222221111222121122121111112121212212212211222211111111111111111111", "positions_angstrom": [[5.554, 1.892, 6.451], [6.562, 4.452, 5.942], [10.26, 9.547, 7.888], [0.335, 1.472, 9.007], [4.855, 10.169, 7.815], [3.696, 0.195, 5.474], [9.463, 4.917, 11.959], [0.95, 10.071, 5.561], [2.667, 0.347, 14.494], [6.982, 8.707, 7.916], [5.445, 3.518, 6.745], [0.874, 6.616, 14.733], [4.396, 0.736, 11.678], [2.313, 3.588, 6.378], [0.058, 5.784, 8.153], [3.441, 7.378, 9.872], [2.127, 5.234, 12.723], [0.138, 5.9, 6.539], [1.889, 1.726, 8.61], [5.381, 9.402, 14.615], [4.656, 7.613, 8.72], [1.894, 7.32, 9.317], [0.155, 8.026, 14.157], [8.078, 3.809, 9.932], [2.177, 0.62, 5.934], [10.296, 10.442, 9.216], [7.064, 3.973, 12.284], [0.104, 3.525, 14.103], [9.132, 2.377, 12.224], [8.821, 9.131, 5.857], [3.919, 3.954, 6.287], [5.776, 3.847, 8.335], [0.394, 7.495, 6.189], [2.238, 0.575, 7.543], [6.264, 9.827, 5.675], [4.72, 9.633, 11.484], [7.304, 8.705, 6.302], [3.109, 1.669, 11.338], [0.662, 6.24, 9.573], [9.686, 7.432, 13.005], [9.812, 9.948, 10.563], [6.105, 5.488, 10.288], [3.531, 8.636, 10.93], [2.611, 4.817, 11.253], [7.601, 5.665, 6.385], [6.919, 4.729, 9.139], [9.605, 2.21, 13.81], [5.054, 9.167, 13.017], [7.612, 5.646, 8.007], [3.614, 5.939, 10.61], [9.173, 5.46, 5.938], [0.06, 0.865, 13.933], [2.057, 3.175, 7.926], [10.387, 9.056, 6.345], [1.865, 1.008, 12.128], [5.102, 0.3, 6.331], [6.391, 5.406, 11.879], [5.566, 8.991, 8.681], [1.311, 4.907, 10.27], [1.435, 0.149, 13.447], [8.49, 3.684, 11.537], [7.103, 7.134, 5.848], [5.043, 5.309, 12.78], [1.957, 2.213, 5.512], [9.149, 6.512, 11.834], [1.336, 4.87, 6.028], [5.797, 9.482, 10.242], [7.505, 6.598, 12.033], [3.239, 3.298, 11.422], [9.926, 6.868, 10.435], [2.902, 1.426, 9.773], [8.461, 1.916, 14.872], [5.027, 3.084, 18.162], [6.704, 9.131, 17.802], [10.358, 7.084, 17.969], [1.38, 7.353, 21.993], [3.441, 5.664, 15.144], [6.703, 4.254, 17.866], [8.379, 5.987, 23.469], [10.13, 4.688, 23.098], [4.882, 2.104, 21.996], [4.882, 5.984, 23.465], [10.056, 5.688, 19.428], [8.369, 1.824, 19.924], [1.133, 3.268, 17.855], [8.689, 8.411, 18.048], [6.628, 9.937, 23.095], [6.632, 4.691, 23.096], [8.306, 4.572, 19.806], [6.699, 0.334, 19.359], [6.628, 8.464, 21.703], [1.42, 7.066, 19.948], [1.379, 2.102, 21.997], [5.068, 3.079, 15.813], [1.378, 8.793, 23.518], [8.378, 0.735, 23.473], [4.731, 8.37, 18.159], [10.226, 0.533, 19.389], [10.128, 9.938, 23.096], [3.13, 3.214, 21.712], [10.13, 3.214, 21.71], [8.376, 8.794, 23.515], [4.883, 3.544, 23.522], [3.031, 9.52, 17.846], [1.45, 9.846, 19.814], [4.918, 4.579, 19.671], [1.836, 1.979, 16.41], [4.876, 0.735, 23.468], [10.13, 8.464, 21.706], [3.13, 8.465, 21.706], [3.99, 1.373, 17.518], [8.379, 7.352, 21.991], [3.094, 5.568, 19.367], [8.464, 9.854, 19.539], [4.879, 7.353, 21.991], [3.131, 4.688, 23.098], [1.522, 1.86, 19.597], [1.38, 5.983, 23.466], [8.294, 7.13, 19.634], [6.56, 5.704, 19.366], [5.804, 6.668, 17.567], [9.81, 4.421, 17.792], [1.426, 8.386, 18.43], [2.999, 7.005, 17.876], [8.38, 3.545, 23.523], [10.322, 9.622, 17.888], [10.127, 5.935, 21.51], [4.906, 9.835, 19.571], [8.38, 2.102, 21.998], [1.266, 4.595, 19.495], [1.379, 3.542, 23.526], [3.122, 0.686, 21.512], [4.887, 1.868, 19.838], [3.13, 5.937, 21.512], [10.125, 0.686, 21.513], [3.183, 0.518, 19.332], [4.879, 8.792, 23.519], [6.627, 0.686, 21.512], [8.333, 3.104, 18.357], [4.865, 7.139, 19.832], [1.376, 0.734, 23.47], [6.631, 5.936, 21.508], [6.632, 3.215, 21.709], [3.128, 9.94, 23.096], [3.188, 3.942, 18.025], [1.29, 4.627, 16.328], [10.136, 5.991, 16.438], [5.177, 0.419, 15.131], [4.703, 8.298, 15.73], [6.88, 8.729, 14.78], [6.277, 5.517, 15.03], [9.422, 0.042, 15.285], [9.96, 8.78, 15.352], [3.024, 7.258, 15.89], [1.217, 9.041, 13.374], [6.734, 1.659, 15.626], [8.25, 6.98, 16.557], [6.573, 7.148, 15.869], [1.496, 4.74, 14.498], [3.075, 3.243, 14.353], [4.665, 4.534, 14.51], [6.792, 1.689, 17.852], [3.472, 1.649, 15.634], [9.996, 1.91, 17.924]]}, "structure_after_r2SCAN": {"cell_angstrom": [10.5, 10.5, 29.0], "elements": "O O O O O O O O O O Si O O Si O Si O Si Si Si O O Si O Si Si O O O O O O O O O Si Si Si Si O O O O Si Si Si Si O O O O O O Si O Si Si Si O Si Si O O O Si O O O O O O O Hf O O Hf O O O Hf Hf O Hf O Hf Hf Hf Hf O Hf O O Hf O O O Hf Hf Hf O O O O O O O O O O O O Hf Hf O Hf Hf O O O Hf O O Hf O O O O O Hf O O O O O O Hf O O Hf O O O O Hf O O Li O O O O Li O Li O Li O Ta Ta O Ta O Ta O", "tags": "00000010100110011001011100111000000101111111001101010010101110101011111111121122221111221121212211222221111222121122121111112121212212212211222211111111111111111111", "positions_angstrom": [[5.554, 1.892, 6.451], [6.562, 4.452, 5.942], [10.26, 9.547, 7.888], [0.335, 1.472, 9.007], [4.855, 10.169, 7.815], [3.696, 0.195, 5.474], [9.475, 5.254, 12.003], [0.95, 10.071, 5.561], [2.948, 0.682, 14.43], [6.982, 8.707, 7.916], [5.445, 3.518, 6.745], [0.857, 7.029, 14.682], [4.447, 0.825, 11.596], [2.313, 3.588, 6.378], [0.058, 5.784, 8.153], [3.446, 7.437, 9.84], [2.276, 5.498, 12.588], [0.138, 5.9, 6.539], [1.889, 1.726, 8.61], [5.697, 9.7, 14.472], [4.656, 7.613, 8.72], [1.907, 7.401, 9.267], [0.079, 8.448, 14.202], [8.095, 3.907, 10.026], [2.177, 0.62, 5.934], [10.296, 10.442, 9.216], [7.111, 4.317, 12.349], [0.328, 4.013, 14.105], [9.229, 2.728, 12.417], [8.821, 9.131, 5.857], [3.919, 3.954, 6.287], [5.776, 3.847, 8.335], [0.394, 7.495, 6.189], [2.238, 0.575, 7.543], [6.264, 9.827, 5.675], [4.762, 9.716, 11.44], [7.304, 8.705, 6.302], [3.175, 1.779, 11.284], [0.678, 6.328, 9.543], [9.662, 7.834, 13.002], [9.767, 9.984, 10.557], [6.15, 5.617, 10.213], [3.574, 8.677, 10.925], [2.648, 4.904, 11.15], [7.601, 5.665, 6.385], [6.919, 4.729, 9.139], [9.852, 2.681, 13.962], [5.173, 9.322, 12.956], [7.612, 5.646, 8.007], [3.65, 5.952, 10.434], [9.173, 5.46, 5.938], [0.349, 1.372, 14.115], [2.057, 3.175, 7.926], [10.387, 9.056, 6.345], [1.916, 1.195, 12.099], [5.102, 0.3, 6.331], [6.471, 5.726, 11.789], [5.566, 8.991, 8.681], [1.286, 4.986, 10.257], [1.605, 0.519, 13.54], [8.545, 3.967, 11.637], [7.103, 7.134, 5.848], [5.111, 5.745, 12.642], [1.957, 2.213, 5.512], [9.2, 6.859, 11.807], [1.336, 4.87, 6.028], [5.83, 9.521, 10.209], [7.551, 6.948, 11.861], [3.286, 3.407, 11.328], [10.022, 7.084, 10.409], [2.929, 1.451, 9.744], [8.841, 2.481, 15.172], [5.508, 3.553, 17.984], [7.22, 9.418, 17.426], [10.897, 7.545, 17.702], [1.904, 7.854, 21.79], [3.627, 6.108, 14.883], [7.201, 4.685, 17.674], [8.903, 6.488, 23.266], [10.654, 5.188, 22.895], [5.406, 2.604, 21.794], [5.406, 6.485, 23.263], [10.522, 6.188, 19.231], [8.874, 2.258, 19.719], [1.631, 3.713, 17.755], [9.272, 8.864, 17.528], [7.152, 10.437, 22.892], [7.156, 5.192, 22.893], [8.809, 5.002, 19.62], [7.258, 0.788, 19.187], [7.152, 8.965, 21.501], [1.892, 7.55, 19.755], [1.903, 2.603, 21.795], [5.429, 3.478, 15.664], [1.902, 9.294, 23.316], [8.902, 1.235, 23.27], [5.26, 8.814, 17.968], [10.74, 0.965, 19.183], [10.652, 10.439, 22.894], [3.655, 3.714, 21.509], [10.654, 3.715, 21.507], [8.901, 9.294, 23.313], [5.407, 4.045, 23.32], [3.559, 9.976, 17.7], [1.949, 10.313, 19.637], [5.436, 5.051, 19.482], [2.286, 2.387, 16.317], [5.4, 1.235, 23.265], [10.654, 8.964, 21.503], [3.654, 8.966, 21.503], [4.473, 1.819, 17.36], [8.903, 7.853, 21.788], [3.61, 6.024, 19.197], [9.006, 10.28, 19.127], [5.403, 7.853, 21.789], [3.655, 5.188, 22.896], [2.037, 2.326, 19.418], [1.904, 6.484, 23.264], [8.81, 7.571, 19.313], [7.095, 6.173, 19.165], [6.183, 7.023, 17.397], [10.306, 4.86, 17.646], [1.951, 8.858, 18.254], [3.493, 7.452, 17.724], [8.905, 4.046, 23.32], [10.933, 10.14, 17.582], [10.651, 6.436, 21.308], [5.484, 10.31, 19.348], [8.904, 2.602, 21.795], [1.762, 5.085, 19.33], [1.903, 4.042, 23.323], [3.646, 1.187, 21.309], [5.382, 2.346, 19.659], [3.654, 6.438, 21.309], [10.649, 1.186, 21.31], [3.723, 0.974, 19.158], [5.403, 9.293, 23.316], [7.151, 1.187, 21.309], [8.819, 3.548, 18.137], [5.401, 7.623, 19.658], [1.901, 1.234, 23.268], [7.155, 6.437, 21.306], [7.156, 3.716, 21.506], [3.652, 10.44, 22.894], [3.676, 4.411, 17.863], [1.749, 5.036, 16.211], [10.43, 6.28, 16.372], [5.525, 0.751, 14.918], [5.084, 8.675, 15.654], [7.19, 9.016, 14.527], [6.49, 5.929, 14.858], [10.177, 0.853, 15.915], [9.906, 9.216, 15.46], [3.544, 7.615, 15.84], [1.195, 9.45, 13.533], [7.061, 2.0, 15.604], [8.654, 7.133, 16.379], [6.983, 7.499, 15.727], [1.687, 5.291, 14.404], [3.433, 3.582, 14.21], [4.886, 4.924, 14.361], [7.264, 2.092, 17.674], [3.877, 2.033, 15.486], [10.493, 2.334, 17.726]]}, "run_times": ["melt and quench of 2 cells with the learned potential PET-MAD, 64 runs (164 atoms): 1,994 to 6,087 s each on 4 vCPUs (AMD EPYC, Intel Xeon).", "r²SCAN relaxation, 128 runs (164 atoms): 133 to 857 s each on 16 vCPUs (AMD EPYC, Intel Xeon).", "HSE06 single point, 4 runs (164 atoms): 592 to 781 s each on 16 vCPUs (AMD EPYC, Intel Xeon)."]}